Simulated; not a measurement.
{"formula": "Sr3Cu3(PO4)4", "space_group": "C2/c", "property": "surface energy and band edges", "of": {"face": "(1 0 -1)", "termination": "SrO, with O at 1.38 Å, P at 1.47 Å, O at 1.62 Å, O at 1.82 Å, Cu at 2.20 Å, O at 2.31 Å, PO at 2.61 Å, O at 2.79 Å, O at 3.89 Å, SrCu at 3.99 Å, O at 4.09 Å, O at 5.20 Å, PO at 5.38 Å, O at 5.67 Å, Cu at 5.79 Å, O at 6.16 Å, O at 6.37 Å, P at 6.52 Å, O at 6.60 Å, SrO at 7.56 Å, SrO at 7.98 Å, O at 8.93 Å, P at 9.02 Å, O at 9.17 Å, O at 9.38 Å, Cu at 9.75 Å, O at 9.87 Å and O at 10.12 Å beneath it as cut"}, "method": {"name": "r²SCAN on a slab, with HSE06 for the band edges that are marked so", "program": "dft", "known_error": "Magnets with a gap are untested, and on ten faces of other crystals ionisation energies were on average 0.8 eV too low in r²SCAN and 0.4 eV off in HSE06, and up to 1.7 and 1.1 too low."}, "notes": ["The slab was started in the crystal's magnetic order, and no other was tried at the face.", "The band edges are the crystal's own, and leave out the face's states in the gap.", "The moments are sizes, for each element's outermost atoms, however deep those lie. Each is within a sphere whose radius is about 0.4 of its atom's shortest bond, so a change in that bond at the face changes the value by that alone.", "The cut isn't flat, but goes round some atoms.", "The cut breaks 17.6 Sr–O (2.56 to 2.77 Å) and 4.4 Cu–O (1.95 Å) bonds per nm², for the two new faces together.", "The slab's atoms weren't shaken in DFT, so any distortion that orders the orbitals at the face may have been missed. In our tests with a U on six faces whose ions have a choice of orbitals, shaking lowered two surface energies, by 12 and 23%.", "The slab is bare and stoichiometric. A learned potential (PET-OMat) chose its cut and starting positions, from which r²SCAN relaxed it, with its middle held. A reconstruction may have been missed.", "The remaining notes are on the crystal's structure and ground state.", "r²SCAN can choose the wrong magnetic order, or give one to a crystal that really has none."], "caution": "The crystal's structure or ground state is in some doubt; see the notes after the results.", "values": {"surface_energy_J_per_m2": 0.85, "ionisation_energy_eV": 4.63, "electron_affinity_eV": 3.54, "ionisation_energy_hse06_eV": 6.05, "electron_affinity_hse06_eV": 2.48, "gap_at_face_eV": 0.79, "empty_surface_states_below_conduction_bottom_eV": 0.3, "tensile_surface_stress_averaged_over_directions_N_per_m": 1.3, "outer_atoms_move_out_from_slab_middle_A": {"Sr": -0.31, "O": 0.01}, "moment_within_spheres_of_topmost_atoms_μB": {"Cu": 0.69}, "their_moment_within_spheres_in_the_crystal_μB": {"Cu": 0.7}}, "structure": {"cell": {"a": 18.144, "b": 4.923, "c": 17.304, "beta": 117.23}, "sites": [["Sr", "4e", 0, 0.215, 0.25], ["Sr", "8f", 0.1518, 0.1922, 0.138], ["Cu", "4c", 0.25, 0.25, 0], ["Cu", "8f", 0.1014, 0.2393, 0.4701], ["P", "8f", 0.018, 0.2991, 0.6009], ["P", "8f", 0.2198, 0.2436, 0.3808], ["O", "8f", 0.0067, 0.3903, 0.1133], ["O", "8f", 0.0485, 0.1504, 0.6872], ["O", "8f", 0.063, 0.1889, 0.9702], ["O", "8f", 0.0913, 0.2877, 0.5768], ["O", "8f", 0.1351, 0.2897, 0.3783], ["O", "8f", 0.2146, 0.0726, 0.5443], ["O", "8f", 0.2189, 0.3232, 0.296], ["O", "8f", 0.2486, 0.0542, 0.9043]], "relaxed_in": "r²SCAN", "starting_structure": "a calculated one from the Materials Project", "slab": {"atoms": 208, "thickness_A": 30.2, "surface_cell": {"a": 4.92, "b": 18.47, "gamma": 90.0}}}, "ground_state": {"method": "r²SCAN", "program": "dft", "energy_above_hull_meV_per_atom": 6, "magnetic_order": "antiferromagnetic"}, "notes_on_the_results": {"notes": ["The remaining notes are on the crystal's structure and ground state.", "Without a U, the gap in r²SCAN of a compound with moments on an open d shell can be several times too narrow."]}, "run_times": {"this_property": ["The learned potential PET-OMat, first guess at the structure, which DFT may not use (104 atoms): 20 s on 4 vCPUs (AMD EPYC).", "The learned potential PET-OMat, screening and relaxations of candidate slabs, 6 runs: from 7 s (at most 96 atoms) to 7.4 min (at most 200 atoms, 3 faces) on 16 vCPUs (AMD EPYC), summing to 17 min.", "r²SCAN single point, 17 runs (spin-polarised): from 71 s (104 atoms, 4 k-points, cell with vacuum) to 14 min (208 atoms, 12 k-points, cell with vacuum) on 16 vCPUs (AMD EPYC), summing to 93 min.", "r²SCAN single point, 3 runs (208 atoms, 33 k-points, spin-polarised, cell with vacuum): 13 to 35 min each on 32 vCPUs (Intel Xeon), summing to 72 min.", "r²SCAN relaxation in a fixed cell, 6 runs (104 atoms, spin-polarised, cell with vacuum): from 1.7 min (4 k-points, 7 steps) to 11 min (16 k-points, 9 steps) on 16 vCPUs (AMD EPYC), summing to 30 min.", "r²SCAN relaxation in a fixed cell, 4 runs (208 atoms, spin-polarised, cell with vacuum): from 8.3 min (10 k-points, 8 steps) to 19 min (16 k-points, 9 steps) on 32 vCPUs (AMD EPYC), summing to 52 min.", "r²SCAN single point with band energies, 4 runs (spin-polarised): from 30 s (104 atoms, 4 k-points, bands at 1 k-point) to 20 min (208 atoms, 12 k-points, bands at 18 k-points, cell with vacuum) on 16 vCPUs (AMD EPYC), summing to 37 min.", "r²SCAN single point with band energies, 2 runs (208 atoms, 33 k-points, bands at 14 k-points, spin-polarised, cell with vacuum): 42 to 45 min each on 32 vCPUs (Intel Xeon).", "HSE06 single point with band energies (104 atoms, 4 k-points, bands at 1 k-point, spin-polarised): 2.6 min on 32 vCPUs (AMD EPYC).", "HSE06 single point, 2 runs (104 atoms, 4 k-points, spin-polarised, cell with vacuum): 11 to 12 min each on 16 vCPUs (AMD EPYC).", "HSE06 single point, 2 runs (104 atoms, 10 k-points, spin-polarised, cell with vacuum): 8.8 to 27 min each on 32 vCPUs.", "Together these used 187 vCPU-hours.", "These runs were for 4 cuts of its faces together."]}}